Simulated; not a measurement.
{"formula": "Sr2PtZn", "space_group": "Amm2", "property": "optical response and colour of a metal", "method": {"name": "r²SCAN", "program": "dft", "known_error": "In our tests on 21 metals, its reflectance near 633 nm missed the measured one by 4 percentage points in the median, but by 19 to 28 in copper, TiN and AuAl₂, and in an earlier test by 38 in VN."}, "notes": ["The spectrum is that of independent particles, without local fields or spin–orbit coupling. The free electrons' damping isn't calculated, but taken as 0.1 eV. The transitions between bands are smeared by 0.1 eV, and their lifetimes, which would smooth peaks and dips, are left out.", "A reflectance is a flat surface's at normal incidence, and the colour is that of its mirror reflection in daylight. They and ε are means over polarisations. The film is free-standing and has that mean ε, and the sunlight is AM1.5G. The sphere is far smaller than the wavelength, and a value for a range is a mean over photon energy.", "The lowest plasmon is taken as the first energy at which ε₁ rises through zero with an ε₂ under 2, or under 5 if that zero is sharp. The strongest peak of energy loss can lie far higher."], "structure": {"cell": {"a": 4.434, "b": 4.518, "c": 11.404}, "sites": [["Sr", "2a", 0, 0, 0], ["Sr", "2b", 0.5, 0, 0.2827], ["Pt", "2a", 0, 0, 0.6998], ["Zn", "2b", 0.5, 0, 0.5875]], "relaxed_in": "r²SCAN", "starting_structure": "a calculated one from the Alexandria database"}, "values": {"unscreened_plasma_energy_of_free_electrons_eV": 3.77, "least_unscreened_plasma_energy_over_polarisations_eV": 2.99, "polarisation_of_plasmon_and_onset": "along a", "lowest_plasmon_eV": 6.76, "interband_onset_eV": null, "reflectance_percent": {"450 nm": 43, "550 nm": 50, "633 nm": 49, "650 nm": 48}, "permittivity_at_633_nm": {"ε1": -2.7, "ε2": 12}, "interband_ε2": {"0.5 eV": 36, "0.75 eV": 36, "1 eV": 22, "1.25 eV": 18, "1.5 eV": 14, "2 eV": 12, "3 eV": 5.7, "5 eV": 2.7}, "plasmonic_quality_−ε1/ε2_at_633_nm": 0.22, "colour_CIELAB": {"L*": 76, "a*": -3, "b*": 6, "C*": 7}, "sunlight_absorbed_by_an_opaque_piece_percent": 44, "daylight_through_a_10_nm_film_percent": 40, "width_of_hyperbolic_range_eV": 0.0, "absorption_of_a_small_sphere_in_water_um2_per_um3": {"400 to 700 nm": 29, "700 to 1350 nm": 9.2}, "mean_interband_ε2_from_800_to_2500_nm": 25}, "ground_state": {"method": "r²SCAN", "program": "dft", "energy_above_hull_meV_per_atom": 6, "magnetic_order": "none"}, "notes_on_the_results": {"notes": ["The free electrons' plasma energy is 3.77 eV (4.5 along a, 3.6 along b and 3.0 along c). The plasmon is given for light polarised along a, where the crystal conducts best. With the transitions between bands, the lowest plasmon lies at 6.76 eV, where that polarisation's ε₁ rises through zero and ε₂, with the free electrons' part, is 1.3. By axis, the lowest plasmons are: 6.76 eV along a, 5.06 eV (a zero at 1.84 eV is too damped) along b and 6.71 eV (a zero at 0.59 eV is too damped) along c.", "For light polarised along a, the ε₂ of the transitions between bands is already over 1 at 0.3 eV, the lowest energy that is looked at, so no onset is given. A clear window, in which it stays under 1 just above the plasmon, is looked for only where the plasmon lies under 5 eV.", "At 633 nm, by axis, ε is −6.1 + 18i along a, 0.63 + 8.4i along b and −2.5 + 10i along c. Depending on the polarisation, it reflects 60% along a, 38% along b and 48% along c, a contrast of 22 points.", "Between 0.5 and 5 eV, a small sphere of it in water absorbs with its most prominent peak at 4.90 eV, where its cross-section for each volume is 127 μm² per μm³ and ε is −2.1 + 2.1i for the polarisation that absorbs most. The sphere's plasmon needs ε₁ near −3.5 and a small ε₂.", "From 2.87 eV to 4.20 eV, ε₁ is negative for one polarisation and positive for another, and that is the widest of several such stretches. But to count as hyperbolic it has to be larger in size than ε₂ in both, and no such range is 0.05 eV wide. Within that stretch it comes nearest at 3.04 eV, where ε is −4.4 + 6.2i along a, 1.8 + 5.5i along b and −0.08 + 5.7i along c.", "The remaining notes are on the crystal's structure and ground state.", "The crystal lies 6 meV per atom above another structure of this formula, one built by analogy with a form of Sr₂PtCu, in space group P2_1/m."]}, "run_times": {"this_property": ["r²SCAN single point with independent-particle optics (4 atoms, 512 k-points, 256-point k-mesh for the optics, 73 bands, k·p interpolation between the k-points): 71 s on 4 vCPUs (Intel Xeon)."]}}